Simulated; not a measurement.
{"formula": "LaCuZn3", "space_group": "P6_3/mmc", "property": "relaxed structure and formation energy", "method": {"name": "r²SCAN", "program": "dft", "known_error": "On alloys and other crystals with few anions or none in our tests, it missed measured formation enthalpies by 0.05 eV per atom and volumes by 1.5% on average. Its competing phases and elements may have used any of our builds. Put on one zero, their energies agreed within 0.13 meV per atom in nine of ten, but about one magnetic run in fifty ended in another state."}, "notes": ["A learned potential took the relaxation's first steps, and DFT finished it. No distortion of lower symmetry was looked for, except any that an order of spins or orbitals brings, so the crystal may be unstable against one.", "The hull is built from a list of measured and predicted phases of these elements, in the same method. Most of those were relaxed by a learned potential and then loosely by DFT, which in a few left the potential's cell as it was.", "In our tests the cohesive energies of 22 transition metals missed by 0.4 eV per atom on average, and a compound carries its elements' errors in proportion.", "The states at the Fermi level are averaged over about 0.1 eV.", "The formation energy is relative to double hcp La, fcc Cu and hcp Zn."], "structure": {"cell": {"a": 6.348, "c": 5.34}, "sites": [["La", "2c", "1/3", "2/3", 0.25], ["Cu", "2a", 0, 0, 0], ["Zn", "6h", 0.8113, 0.6226, 0.25]], "relaxed_in": "r²SCAN", "before_relaxation": {"source": "a calculated one from the Alexandria database", "space_group": "P6_3/mmc", "cell": {"a": 6.428, "c": 5.358}, "sites": [["La", "2c", "1/3", "2/3", 0.25], ["Cu", "2a", 0, 0, 0], ["Zn", "6h", 0.8103, 0.6206, 0.25]]}}, "values": {"formation_energy_eV_per_atom": -0.256, "energy_above_hull_meV_per_atom": 85, "cohesive_energy_eV_per_atom": 2.7, "band_gap_eV": 0.0, "states_at_fermi_level_per_eV_per_atom": 0.47, "unenhanced_sommerfeld_coefficient_mJ_per_K2_per_mol_of_atoms": 1.12, "density_g_per_cm3": 7.1, "volume_Å3_per_atom": 18.63, "magnetic_order": "none", "dimensions_of_bonding": 3, "is_polar": false, "nearest_neighbours_Å": {"Cu–Zn": 2.47, "La–Zn": 3.11}, "neighbours": {"La": "12 Zn (6 at 3.11 and 6 at 3.18 Å) [anticuboctahedron]", "Cu": "6 Zn at 2.47 Å and 2 Cu at 2.67 Å", "Zn": "2 Cu at 2.47 Å (66° apart), 2 Zn at 2.76 Å and 4 La (2 at 3.11 and 2 at 3.18 Å)"}, "shortest_distances_of_other_pairs_Å": {"La–Cu": 3.9}, "lowest_mixture_of_other_formulas": [{"formula": "LaCu2Zn3", "space_group": "P6/mmm", "share_of_atoms": 0.6, "formation_energy_eV_per_atom": -0.313, "structure_is_by_analogy": true}, {"formula": "LaZn4", "space_group": "Cmcm", "share_of_atoms": 0.25, "formation_energy_eV_per_atom": -0.372, "structure_is_from": "the Materials Project"}, {"formula": "LaZn2", "space_group": "Imma", "share_of_atoms": 0.15, "formation_energy_eV_per_atom": -0.4, "structure_is_from": "the Materials Project"}], "energy_above_that_mixture_meV_per_atom": 85}, "notes_on_the_results": {"notes": ["Another structure of this formula, one from Alexandria in space group Cmcm, lies 45 meV per atom below the crystal. That structure has a formation energy of −0.301 eV per atom and 18.7 Å³ per atom, and is listed with 10 atoms in its primitive cell. On its own mesh of k-points, that structure's gap is zero in r²SCAN.", "No lower state came from starting with parallel or opposed spins."]}, "run_times": {"relaxation_and_ground_state": ["The learned potential PET-MAD, first guess at the structure, which DFT may not use (10 atoms): 12 s on 4 vCPUs (AMD EPYC).", "r²SCAN single point, 8 runs (10 atoms): from 12 s (252 k-points, light settings) to 39 s (252 k-points, spin-polarised, light settings) on 4 vCPUs (Intel Xeon), summing to 2.9 min.", "r²SCAN single point, 3 runs (20 atoms, spin-polarised, light settings): from 20 s to 29 s (both of those: 144 k-points) on 16 vCPUs (Intel Xeon), summing to 75 s.", "r²SCAN relaxation (10 atoms, 252 k-points, 6 steps): 46 s on 4 vCPUs (Intel Xeon).", "r²SCAN relaxation (10 atoms, 576 k-points, 4 steps): 14 s on 16 vCPUs (Intel Xeon).", "r²SCAN single point with band energies (10 atoms, 288 k-points, bands at 132 k-points): 17 s on 16 vCPUs (Intel Xeon).", "Together these used 44 vCPU-minutes."]}}